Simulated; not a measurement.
{"formula": "AgGaI4", "space_group": "I-4", "property": "band gap", "method": {"name": "HSE06, without phonons or spin–orbit coupling, but for the values that name the coupling", "program": "dft", "known_error": "In our tests on 80 compounds of Cu or Ag, HSE06 missed the measured gap by 0.35 eV on average, and was usually too narrow."}, "notes": ["The change that spin–orbit coupling makes to the gap is from HSE06 made self-consistent with it.", "Coordinates of k are in the reciprocal axes of the conventional cell."], "structure": {"cell": {"a": 6.291, "c": 11.616}, "sites": [["Ag", "2a", 0, 0, 0], ["Ga", "2c", 0, 0.5, 0.25], ["I", "8g", 0.2198, 0.2409, 0.3727]], "relaxed_in": "r²SCAN+rVV10", "starting_structure": "a calculated one, made by putting other elements into a structure from the Materials Project or the Crystallography Open Database and relaxing it with the learned potential PET-OMat"}, "values": {"band_gap_eV": 3.32, "gap_type": "indirect, but nearly direct", "valence_top_at": "Γ", "conduction_bottom_at": "zone-boundary point k = (0.5, 0.5, 0)", "least_direct_gap_eV": 3.34, "least_direct_gap_at": "Γ", "band_gap_with_spin_orbit_eV": 3.0, "gap_type_with_spin_orbit": "direct, or nearly so", "least_direct_gap_with_spin_orbit_eV": 3.0}, "ground_state": {"method": "r²SCAN+rVV10", "program": "dft", "energy_above_hull_meV_per_atom": 0, "band_gap_eV": 2.64, "band_gap_with_spin_orbit_eV": 2.37, "magnetic_order": "none"}, "run_times": {"this_property": ["HSE06 single point with band energies (6 atoms, 4×4×4 k-mesh, bands at 1 k-point): 14 s on 16 vCPUs (AMD EPYC).", "HSE06 single point (6 atoms, 16 k-points): 9 s on 16 vCPUs (AMD EPYC).", "HSE06+SOC single point (6 atoms, 16 k-points): 40 s on 16 vCPUs (AMD EPYC).", "Together these used 17 vCPU-minutes."]}}